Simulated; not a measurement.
{"formula": "RbLa(NH2)4", "space_group": "C2/c", "property": "electric field gradients and quadrupole couplings", "method": {"name": "r²SCAN", "program": "dft", "known_error": "In our tests on 74 crystals, 83 quadrupole couplings of various elements lay typically 10% from the measured ones, and within 25% four times in five, though small ones can be far off."}, "notes": ["The gradients are for atoms at rest. Vzz is the tensor's principal value of largest size. A coupling is the size of eQVzz/h, for the isotope's tabulated quadrupole moment Q (Stone, IAEA, INDC(NDS)-0833, 2021). A site's number counts its element's sites in the structure's order.", "Our tests had no ²H, and no ¹⁴N in a molecule. Where water or a CH₃, NH₃ or NH₄ group turns, a measured coupling is an average, and can be far smaller.", "The remaining notes are on the crystal's structure and ground state.", "The gap in r²SCAN is typically 20 to 30% too narrow, by our tests."], "caution": "Some of these results are doubtful; see the notes after them.", "structure": {"cell": {"a": 7.496, "b": 17.689, "c": 6.108, "beta": 117.53}, "sites": [["Rb", "4e", 0, 0.1908, 0.25], ["La", "4e", 0, 0.4286, 0.25], ["N", "8f", 0.2119, 0.4546, 0.7079], ["N", "8f", 0.2172, 0.3317, 0.192], ["H", "8f", 0.1387, 0.1572, 0.7736], ["H", "8f", 0.1488, 0.0212, 0.2202], ["H", "8f", 0.1595, 0.3043, 0.0259], ["H", "8f", 0.2144, 0.4218, 0.8472]], "relaxed_in": "r²SCAN", "starting_structure": "a guess, made by putting other elements into another crystal's structure, and relaxing or resizing it with learned potentials"}, "values": {"sites": {"Rb": {"Vzz_1e21_V_per_m2": 3.9, "asymmetry": 0.1, "isotope": "87Rb", "quadrupole_coupling_size_MHz": 12.6, "highest_NQR_line_MHz": 6.3}, "La": {"Vzz_1e21_V_per_m2": -4.1, "asymmetry": 0.99, "isotope": "139La", "quadrupole_coupling_size_MHz": 20.4, "highest_NQR_line_MHz": 3.92}, "N1": {"Vzz_1e21_V_per_m2": -6.63, "asymmetry": 0.9, "Vzz_axis": "at 88° to the line to its nearest atom, an H", "isotope": "14N", "quadrupole_coupling_size_MHz": 3.27, "highest_NQR_line_MHz": 3.19}, "N2": {"Vzz_1e21_V_per_m2": -7.17, "asymmetry": 0.84, "Vzz_axis": "at 89° to the line to its nearest atom, an H", "isotope": "14N", "quadrupole_coupling_size_MHz": 3.54, "highest_NQR_line_MHz": 3.4}, "H1": {"Vzz_1e21_V_per_m2": 3.92, "asymmetry": 0.13, "isotope": "2H", "quadrupole_coupling_size_MHz": 0.271, "highest_NQR_line_MHz": 0.212}, "H2": {"Vzz_1e21_V_per_m2": 3.83, "asymmetry": 0.1, "isotope": "2H", "quadrupole_coupling_size_MHz": 0.265, "highest_NQR_line_MHz": 0.205}, "H3": {"Vzz_1e21_V_per_m2": 3.78, "asymmetry": 0.12, "isotope": "2H", "quadrupole_coupling_size_MHz": 0.261, "highest_NQR_line_MHz": 0.204}, "H4": {"Vzz_1e21_V_per_m2": 3.62, "asymmetry": 0.1, "isotope": "2H", "quadrupole_coupling_size_MHz": 0.25, "highest_NQR_line_MHz": 0.194}}}, "ground_state": {"method": "r²SCAN", "program": "dft", "energy_above_hull_meV_per_atom": 0, "magnetic_order": "none"}, "notes_on_the_results": {"notes": ["By Löwdin's projections, N1's p orbital along the axis of Vzz holds 1.71 electrons, and the two across it 1.36 each on average; N2's p orbital along the axis of Vzz holds 1.76 electrons, and the two across it 1.37 each on average. These counts move charge from anions to cations, so they compare only between sites with like neighbours, and to about 0.03 electron. In our tests such counts followed large changes of a gradient, but not always those of about 10%.", "Where the asymmetry is near 1, Vzz's sign and axis say little."]}, "run_times": {"this_property": ["r²SCAN single point with electric field gradients (28 atoms, 120 k-points): 11 s on 16 vCPUs (Intel Xeon).", "r²SCAN single point (28 atoms, 120 k-points): 8 s on 16 vCPUs (Intel Xeon).", "Together these used 5.1 vCPU-minutes."]}}